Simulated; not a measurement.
{"formula": "Cr6GaAs", "space_group": "R-3", "property": "magnetic ground state among collinear orders", "method": {"name": "r²SCAN", "program": "dft", "known_error": "On metals of V to Ni other than oxides and halides in our tests, it told rightly whether a magnet has a net moment or is an antiferromagnet in 82 of 96, made strong magnets' net moments 14% too large on average, and gave moments to 13 of 22 that have no magnetic order. Its competing phases and elements may have used any of our builds. Put on one zero, their energies agreed within 0.13 meV per atom in nine of ten, but about one magnetic run in fifty ended in another state."}, "notes": ["The moments are spins alone, and a site's is that within a sphere whose radius is about 0.4 of its atom's shortest bond.", "r²SCAN puts the magnetic metals Cr, Fe and Co too low in energy beside many of their compounds, so one that has been made can seem unstable, most of all where that element is among its competing phases.", "Plain r²SCAN's moments in the antiferromagnetic metals that we tested were about right where the measured ones are large, but 1 to 2 μB too high where those are about 2 μB or less. Plain r²SCAN also gives moments, small or large, to many metals that have no magnetic order.", "r²SCAN's large moments on Cr made several metals' volumes over 5% too large in our tests."], "caution": "Some of these results are doubtful; see the notes after them.", "values": {"magnetic_order": "antiferromagnetic", "kind_of_order_is_decided_in_this_method": true, "net_moment_μB_per_formula_unit": 0.0, "site_moments_μB": {"Cr": [2.98, -2.98]}, "list_of_orders": [{"order": "the ground state's order (spins opposed in all of the Cr–Cr pairs at 2.42 Å, all at 2.47 Å and half at 2.99 Å)", "energy_meV_per_magnetic_atom": -522}, {"order": "spins opposed in 1/3 of the Cr–Cr pairs at 2.42 Å, 2/3 at 2.47 Å and 2/3 at 2.99 Å", "energy_meV_per_magnetic_atom": -338}, {"order": "spins opposed in all of the Cr–Cr pairs at 2.42 Å, none at 2.47 Å and half at 2.99 Å", "energy_meV_per_magnetic_atom": -272}, {"order": "spins opposed in none of the Cr–Cr pairs at 2.42 Å, all at 2.47 Å and half at 2.99 Å", "energy_meV_per_magnetic_atom": -263}, {"order": "parallel spins (0.5 μB on Cr)", "energy_meV_per_magnetic_atom": 0}]}, "structure": {"cell": {"a": 6.922, "c": 8.409}, "sites": [["Cr", "18f", 0.0008, 0.274, 0.7517], ["Ga", "3a", 0, 0, 0], ["As", "3b", 0, 0, 0.5]], "relaxed_in": "r²SCAN", "starting_structure": "a calculated one, made by putting other elements into a structure from the Materials Project or the Crystallography Open Database and relaxing it with the learned potential PET-OMat"}, "ground_state": {"method": "r²SCAN", "program": "dft", "energy_above_hull_meV_per_atom": 165}, "notes_on_the_results": {"notes": ["By their coarse meshes of k-points, the list's energies can be several meV off.", "The crystal's relaxation began in space group Pm-3 with 8 atoms in the primitive cell, and didn't keep that symmetry.", "Spins are opposed in all of the Cr–Cr pairs at 2.44 Å and in all at 2.49 Å. The spins form alternating (001) layers, 1.4 Å apart.", "This is the lowest state found from 25 collinear starts. The list's distances and energies, per Cr, are from rougher runs with fewer k-points, on one structure from earlier in the search, far from the final one. With the two compared states relaxed and with the full k-points, this state lies 110 meV per Cr below the state without moments. The list leaves out further states, from −123 up."]}}